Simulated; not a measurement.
{"formula": "Sr2Bi", "space_group": "I4/mmm", "property": "electron–phonon coupling and superconductivity", "method": {"name": "An attempt at harmonic phonons and their coupling to the electrons by linear response in PBEsol, with spin–orbit coupling, and then at the isotropic Eliashberg equations, with an assumed μ* of 0.13, the conventional value (arXiv:cond-mat/9604124), which we take at the phonons' root mean square energy", "program": "dft"}, "notes": ["The second relaxation and the linear response have no dispersion forces.", "The second relaxation has no spin–orbit coupling.", "It's in PBEsol since we don't run r²SCAN's linear response with spin–orbit coupling."], "caution": "Some of these results are doubtful; see the notes after them.", "structure": {"cell": {"a": 5.083, "c": 17.989}, "sites": [["Sr", "4c", 0, 0.5, 0], ["Sr", "4e", 0, 0, 0.1771], ["Bi", "4e", 0, 0, 0.3646]], "relaxed_in": "r²SCAN+rVV10", "starting_structure": "a calculated one from the Materials Project"}, "values": {"electron_phonon_coupling_lambda": null, "superconducting_temperature_K": null}, "ground_state": {"method": "r²SCAN+rVV10", "program": "dft", "energy_above_hull_meV_per_atom": 25, "magnetic_order": "none"}, "notes_on_the_results": {"notes": ["No value is given. It is a semimetal or a poor metal, with a plasma energy of 1.0 eV in PBEsol, whose few carriers depend too much on the functional and the mesh.", "The run's numbers follow all the same. They may be far off.", "The DFT code relaxed the crystal again in PBEsol, where its volume is 2.3% smaller. Linear response gave its harmonic phonons and their coupling to the electrons, with spin–orbit coupling, on a mesh that stands for a supercell 14 Å wide. The electrons' smearing of 0.4 eV, with which the phonons were calculated, can hide a weak charge-density wave. For the sums over the Fermi surface, the phonons and their coupling were interpolated onto a much denser mesh.", "Coupling: λ = 0.08, with 0.29 states per eV per atom at PBEsol's Fermi level. The phonons that couple have a logarithmic mean of 7.4 meV and a root mean square of 9.0 meV, so λ⟨ω²⟩ = 7 meV². That product goes inversely as the mass of the atoms that move, so it weighs light atoms most, and compares the strength of scattering only between crystals of like masses. The highest phonon is 18.3 meV.", "Phonons under 8.2 meV give half of λ. By wavevector, the 17% of the zone that couples most strongly gives half. The three lowest of the 18 branches give 26%. By the atoms that move, Sr gives 0.05 and Bi gives 0.03.", "Transition: the isotropic Eliashberg equations give none down to 0.1 K with an assumed repulsion of μ* = 0.13, or even 0.10.", "The coupling makes the electrons 1 + λ = 1.08 times as heavy, and with that their heat capacity over the temperature is γ = 2.20 mJ/(mol K²) per formula unit. The bands alone give a plasma energy of E = 1.0 eV and a Fermi speed of v = 0.22 × 10⁶ m/s, in the mean over directions. With no isotropic transition, no gap, penetration depth or coherence length is given.", "With an eighth of the points on the mesh for the Fermi surface, λ comes out 2% higher. The density of states on the mesh for the Fermi surface is 8% below the converged one, so λ is probably about as much too low. The figure that is given for the states at the Fermi level is the converged one, and not the mesh's. The phonons' own mesh wasn't refined. The phonons were calculated directly at none of the wavevectors that would double the primitive cell, so an instability there could be missed."], "on_the_method": {"known_error": "In our tests on 11 heavy superconductors it gave 0.4 to 3.4 times the measured transition temperatures, and typically 0.8 times. Those runs had passed the checks that this one failed."}}, "run_times": {"this_property": ["PBEsol single point (6 atoms, 75 k-points): 5 s on 4 vCPUs (AMD EPYC).", "PBEsol relaxation, 2 runs (6 atoms): 17 s (243 k-points, 5 steps) and 21 s (392 k-points, 4 steps) on 4 vCPUs (AMD EPYC).", "PBEsol+SOC DFPT electron–phonon coupling with its ground state, Boltzmann resistivity and Eliashberg equations (6 atoms, 72 k-points, 9-point q-mesh, 1,944-point fine k- and q-mesh): 55 min on 60 vCPUs (Intel Xeon).", "Together these used 55 vCPU-hours."]}}